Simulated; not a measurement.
{"formula": "Ag2MnInS4", "space_group": "I-4", "property": "magnetic moments under pressure", "method": {"name": "r²SCAN, from cells of slightly less and more volume with the shape and atoms relaxed, at 0 K", "program": "dft", "known_error": "In our tests of r²SCAN on three strongly magnetic metals, the net moment's fall with pressure was within 12% of the measured one in two of them, but three times too small in YFe₂, and in 29 crystals whose d ln m/d ln V was 1 or more, another meta-GGA found no magnetic order in half, and typically differed by a factor of two in the rest."}, "notes": ["The remaining notes are on the crystal's structure and ground state.", "Without a U, r²SCAN can turn an insulating sulfide or selenide with moments into a metal, as r²SCAN did GaV₄S₈ in our tests, though most such metals had no gap in HSE06 either.", "r²SCAN can give a metal moments that are too large, or that the real one lacks, and can choose the wrong order."], "caution": "The crystal's structure or ground state is in some doubt; see the notes after the results.", "structure": {"cell": {"a": 5.762, "c": 11.118}, "sites": [["Ag", "2a", 0, 0, 0], ["Ag", "2c", 0, 0.5, 0.25], ["Mn", "2b", 0, 0, 0.5], ["In", "2d", 0, 0.5, 0.75], ["S", "8g", 0.2327, 0.2394, 0.6201]], "relaxed_in": "r²SCAN", "starting_structure": "a calculated one from the Alexandria database"}, "values": {"log_moment_slope_with_log_volume": 0.53, "hydrostatic_bulk_modulus_GPa": 61.2}, "ground_state": {"method": "r²SCAN", "program": "dft", "energy_above_hull_meV_per_atom": 45, "magnetic_order": "ferromagnetic"}, "notes_on_the_results": {"notes": ["With 2% less and more volume (steps of 0.02 in ln V), and the shape and atoms relaxed, in the same magnetic order, the pressure changes by +1.28 and −1.17 GPa, which is a bulk modulus of 61.2 GPa. Each 1% of volume changes a by 0.29% and c by 0.42%.", "The integral of the spin density's size, which is 0.61 μB per atom, changes by −1.07% when squeezed and by +1.06% when stretched, so d ln m/d ln V is 0.53. The net moment doesn't change.", "The remaining notes are on the crystal's structure and ground state.", "The Mn ions lie on a symmetry axis and, by a rough count from the net moment, may have their d level partly filled. Uniform strains that split it led to no clearly lower state, but no run started from a Jahn–Teller distortion that alternates from ion to ion. So r²SCAN could have missed a gap that needs such a distortion, or an order of the orbitals or charges."]}, "run_times": {"this_property": ["r²SCAN relaxation in a fixed cell, 7 runs (8 atoms, 432 k-points, spin-polarised): from 17 s (1 step) to 40 s (3 steps) on 16 vCPUs (AMD EPYC), summing to 3.0 min."]}}